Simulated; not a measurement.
{"formula": "SiSe", "space_group": "Cmc2_1", "property": "electronic permittivity and Born charges", "method": {"name": "HSE06 perturbation theory, with the ions held, on the structure from r²SCAN+rVV10", "program": "dft", "known_error": "In our tests of HSE06 on 19 crystals without moments, the electronic permittivity was typically 2% from the measured one, and at worst 35% too low."}, "notes": ["Those differ slightly, which adds to the error of any difference between the runs, and can by itself fail a check.", "The indices and the reflectance, at normal incidence, hold well below the gap and above the vibrations, and the polarisability is by Clausius and Mossotti's relation. A single permittivity is a mean over directions, and the single index and the reflectance follow from the mean electronic permittivity. The principal indices are listed lowest first, and the birefringence is their spread.", "Tensors have x along a and y in the plane of a and b, and a Born tensor is that of the atom at its site's listed position, with a row for each direction of the field.", "The structure's stability wasn't tested in HSE06."], "caution": "Some of these results are doubtful; see the notes after them.", "structure": {"cell": {"a": 3.506, "b": 14.032, "c": 3.967}, "sites": [["Si", "4a", 0, 0.0457, 0], ["Se", "4a", 0, 0.3493, 0.4433]], "relaxed_in": "r²SCAN+rVV10", "starting_structure": "a calculated one from the Alexandria database"}, "values": {"electronic_permittivity": 6.92, "refractive_index": 2.63, "principal_refractive_indices": [2.371, 2.677, 2.822], "birefringence": 0.45, "reflectance_below_the_gap": 0.202, "electronic_polarisability_Å3_per_formula_unit": 7.73, "electronic_permittivity_tensor": [[7.96, 0, 0], [0, 5.62, 0], [0, 0, 7.16]], "born_charges_e": [{"site": "Si", "mean": 1.22, "tensor": [[2.27, 0, 0], [0, 0.68, -0.18], [0, -0.08, 0.7]]}, {"site": "Se", "mean": -1.22, "tensor": [[-2.27, 0, 0], [0, -0.68, 0.02], [0, -0.08, -0.7]]}]}, "ground_state": {"method": "r²SCAN+rVV10", "program": "dft", "energy_above_hull_meV_per_atom": 47, "magnetic_order": "none"}, "notes_on_the_results": {"notes": ["The field's first k-mesh was too coarse, so HSE06's response is from a finer one.", "Light that passes straight through the layers has indices of 2.677 and 2.822, which differ by 0.145.", "Where the gap without exact exchange is narrow or closed, as it is here, HSE06's electronic permittivity can be far off.", "The remaining notes are on the crystal's structure and ground state.", "At its size, the gap in r²SCAN+rVV10 is typically 20 to 40% too narrow, by our tests, and can be under half the real one."]}, "run_times": {"this_property": ["HSE06 single point (4 atoms, 72 k-points): 14 s on 16 vCPUs (AMD EPYC).", "HSE06 DFPT permittivity and Born charges with their ground state (4 atoms, 72 k-points): 7.5 min on 16 vCPUs (AMD EPYC).", "HSE06 DFPT permittivity and Born charges with their ground state (4 atoms, 405 k-points, 1,440-point k-mesh for the field's response in a reduced basis, 2,112-point k-mesh for the sum of the electric susceptibility, 48-point k-mesh for the exact exchange in that response): 17 min on 32 vCPUs (AMD EPYC).", "r²SCAN DFPT permittivity and Born charges with their ground state (4 atoms, 72 k-points): 43 s on 4 vCPUs (AMD EPYC).", "r²SCAN DFPT permittivity and Born charges with their ground state (4 atoms, 450 k-points, 1,440-point k-mesh for the density and further k-points of its own for the field's response): 44 s on 4 vCPUs (AMD EPYC).", "Together these used 11 vCPU-hours."]}}